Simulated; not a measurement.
{"formula": "Mg3TiIr2", "space_group": "Fd-3m", "property": "optical response and colour of a metal", "method": {"name": "r²SCAN", "program": "dft", "known_error": "In our tests on 21 metals, its reflectance near 633 nm missed the measured one by 4 percentage points in the median, but by 19 to 28 in copper, TiN and AuAl₂, and in an earlier test by 38 in VN."}, "notes": ["The spectrum is that of independent particles, without local fields or spin–orbit coupling. The free electrons' damping isn't calculated, but taken as 0.1 eV. The transitions between bands are smeared by 0.1 eV, and their lifetimes, which would smooth peaks and dips, are left out.", "A reflectance is a flat surface's at normal incidence, and the colour is that of its mirror reflection in daylight. They and ε are means over polarisations. The film is free-standing and has that mean ε, and the sunlight is AM1.5G. The sphere is far smaller than the wavelength, and a value for a range is a mean over photon energy. The dip is the lowest clear local minimum from 390 to 750 nm, and its place is only rough.", "The lowest plasmon is taken as the first energy at which ε₁ rises through zero with an ε₂ under 2, or under 5 if that zero is sharp. The strongest peak of energy loss can lie far higher. Over 8 eV ε₁ often grazes zero, so the plasmon can be many eV wide, and another zero could have counted. Its energy hasn't been tested against measurement."], "structure": {"origin_choice": 2, "cell": {"a": 11.886}, "sites": [["Mg", "48f", 0.4261, 0.125, 0.125], ["Ti", "16c", 0, 0, 0], ["Ir", "32e", 0.2117, 0.2117, 0.2117]], "relaxed_in": "r²SCAN", "starting_structure": "a guess, made by putting other elements into another crystal's structure, and relaxing or resizing it with learned potentials"}, "values": {"unscreened_plasma_energy_of_free_electrons_eV": 2.47, "lowest_plasmon_eV": 12.22, "interband_onset_eV": null, "reflectance_percent": {"450 nm": 62, "550 nm": 55, "633 nm": 49, "650 nm": 48}, "permittivity_at_633_nm": {"ε1": 15, "ε2": 21}, "dip_in_reflectance": {"wavelength_nm": 690, "reflectance_percent": 47}, "interband_ε2": {"0.5 eV": 42, "0.75 eV": 28, "1 eV": 27, "1.25 eV": 24, "1.5 eV": 21, "2 eV": 22, "3 eV": 20, "5 eV": 7.1}, "colour_CIELAB": {"L*": 79, "a*": -1, "b*": -6, "C*": 6}, "sunlight_absorbed_by_an_opaque_piece_percent": 46, "daylight_through_a_10_nm_film_percent": 16, "absorption_of_a_small_sphere_in_water_um2_per_um3": {"400 to 700 nm": 9.2, "700 to 1350 nm": 4.8}, "mean_interband_ε2_from_800_to_2500_nm": 27}, "ground_state": {"method": "r²SCAN", "program": "dft", "energy_above_hull_meV_per_atom": 0, "magnetic_order": "none"}, "notes_on_the_results": {"notes": ["The mean ε₁ first rises through zero at 0.52 eV, but with an ε₂ of 45 that is too damped to count as a plasmon. The lowest zero that is sharp, or has little loss, is the plasmon at 12.22 eV.", "Up to 8 eV, the mean ε₂ of the transitions between bands has a local peak of 30 at 2.6 eV. It is already over 1 at 0.3 eV, the lowest energy that is looked at, so no onset is given. A clear window, in which it stays under 1 just above the plasmon, is looked for only where the plasmon lies under 5 eV.", "The absorption of a small sphere of it in water has no strong, clear peak between 0.5 and 5 eV, but rises to 75 μm² per μm³ by 5 eV. The sphere's plasmon needs ε₁ near −3.5 and a small ε₂."]}, "run_times": {"this_property": ["r²SCAN single point with independent-particle optics (24 atoms, 5×5×5 k-mesh, 336 bands, k·p interpolation between the k-points): 2.9 min on 4 vCPUs (Intel Xeon)."]}}